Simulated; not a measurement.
{"formula": "Sr2Rh4GaSb3", "space_group": "P-4m2", "property": "plasma frequency and Fermi velocity", "method": {"name": "r²SCAN", "program": "The DFT code and BoltzTraP2 26.3.1", "known_error": "In our tests on 28 metals, its plasma frequencies missed the measured ones by 13% in the median and were mostly too high, most of all in the magnets Fe and FeSn, at 1.7 and 2.6 times the measured."}, "notes": ["BoltzTraP2 interpolated the bands from 1560 irreducible k-points. The sums over the Fermi surface are at 300 K, without spin–orbit coupling. The plasma frequency is Drude's, unscreened. All electrons are taken to have one mean free path λ, which isn't calculated. Correlations that make electrons heavier are left out."], "values": {"plasma_frequency_eV": 3.47, "rms_fermi_velocity_1e5_m_per_s": 3.85, "resistivity_times_mean_free_path_1e-16_ohm_m2": 17.0, "lowest_plasma_frequency_eV": 2.8, "highest_plasma_frequency_eV": 3.76, "resistivity_times_mean_free_path_along_best_axis_1e-16_ohm_m2": 14.3, "resistivity_times_mean_free_path_along_worst_axis_1e-16_ohm_m2": 27.0}, "structure": {"cell": {"a": 4.439, "c": 10.762}, "sites": [["Sr", "2g", 0, 0.5, 0.2555], ["Rh", "1a", 0, 0, 0], ["Rh", "1b", 0.5, 0.5, 0], ["Rh", "2g", 0, 0.5, 0.6237], ["Ga", "1c", 0.5, 0.5, 0.5], ["Sb", "1d", 0, 0, 0.5], ["Sb", "2g", 0, 0.5, 0.8665]], "relaxed_in": "r²SCAN", "starting_structure": "a calculated one from the Alexandria database"}, "ground_state": {"method": "r²SCAN", "program": "dft", "energy_above_hull_meV_per_atom": 17, "magnetic_order": "none"}, "notes_on_the_results": {"notes": ["The plasma frequency is 3.76 eV in the ab plane and 2.80 along c, with a root mean square of 3.47. On their own k-mesh, these sums have 0.66 states per eV and atom at the Fermi level.", "The resistivity times λ is 14.3 × 10⁻¹⁶ Ω m² in the ab plane and 27.0 along c, with a harmonic mean of 17.0."]}, "run_times": {"this_property": ["r²SCAN single point with band energies (10 atoms, 200 k-points, bands at 50 k-points): 33 s on 4 vCPUs (AMD EPYC).", "r²SCAN single point with band energies, 9 runs (10 atoms, 200 k-points): from 15 s (bands at 105 k-points) to 56 s (bands at 637 k-points) on 16 vCPUs (AMD EPYC), summing to 5.7 min.", "BoltzTraP2, band interpolation and Boltzmann transport, 5 runs (10 atoms, 9 bands): from 4 s (105 irreducible k-points) to 25 s (1,560 irreducible k-points) on 4 vCPUs (AMD EPYC), summing to 46 s.", "Together these used 97 vCPU-minutes."]}}